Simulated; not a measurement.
{"formula": "C10H22", "space_group": "P-1", "property": "electric field gradients and quadrupole couplings", "method": {"name": "r²SCAN+rVV10", "program": "dft", "known_error": "In our tests on 74 crystals, 83 quadrupole couplings of various elements lay typically 10% from the measured ones, and within 25% four times in five, though small ones can be far off."}, "notes": ["The gradients are for atoms at rest. Vzz is the tensor's principal value of largest size. A coupling is the size of eQVzz/h, for the isotope's tabulated quadrupole moment Q (Stone, IAEA, INDC(NDS)-0833, 2021). A site's number counts its element's sites in the structure's order.", "Our tests had no ²H. Where water or a CH₃, NH₃ or NH₄ group turns, a measured coupling is an average, and can be far smaller.", "The remaining notes are on the crystal's structure and ground state.", "In a crystal of molecules, the gap in r²SCAN+rVV10 was typically 35 to 45% narrower than by G₀W₀ in our tests."], "values": {"sites": {"C1": {"Vzz_1e21_V_per_m2": -0.28, "asymmetry": 0.14}, "C2": {"Vzz_1e21_V_per_m2": -0.28, "asymmetry": 0.16}, "C3": {"Vzz_1e21_V_per_m2": -0.27, "asymmetry": 0.25}, "C4": {"Vzz_1e21_V_per_m2": -0.36, "asymmetry": 0.57}, "C5": {"Vzz_1e21_V_per_m2": 0.37, "asymmetry": 0.16}, "H1": {"Vzz_1e21_V_per_m2": 2.74, "asymmetry": 0.02, "Vzz_axis": "towards a neighbouring C", "isotope": "2H", "quadrupole_coupling_size_MHz": 0.189, "highest_NQR_line_MHz": 0.143}, "H2": {"Vzz_1e21_V_per_m2": 2.72, "asymmetry": 0.03, "Vzz_axis": "towards a neighbouring C", "isotope": "2H", "quadrupole_coupling_size_MHz": 0.188, "highest_NQR_line_MHz": 0.142}, "H3": {"Vzz_1e21_V_per_m2": 2.72, "asymmetry": 0.02, "Vzz_axis": "towards a neighbouring C", "isotope": "2H", "quadrupole_coupling_size_MHz": 0.188, "highest_NQR_line_MHz": 0.142}, "H4": {"Vzz_1e21_V_per_m2": 2.72, "asymmetry": 0.02, "Vzz_axis": "towards a neighbouring C", "isotope": "2H", "quadrupole_coupling_size_MHz": 0.188, "highest_NQR_line_MHz": 0.142}, "H5": {"Vzz_1e21_V_per_m2": 2.81, "asymmetry": 0.03, "Vzz_axis": "towards a neighbouring C", "isotope": "2H", "quadrupole_coupling_size_MHz": 0.194, "highest_NQR_line_MHz": 0.147}, "H6": {"Vzz_1e21_V_per_m2": 2.72, "asymmetry": 0.02, "Vzz_axis": "towards a neighbouring C", "isotope": "2H", "quadrupole_coupling_size_MHz": 0.188, "highest_NQR_line_MHz": 0.142}, "H7": {"Vzz_1e21_V_per_m2": 2.72, "asymmetry": 0.02, "Vzz_axis": "towards a neighbouring C", "isotope": "2H", "quadrupole_coupling_size_MHz": 0.188, "highest_NQR_line_MHz": 0.142}, "H8": {"Vzz_1e21_V_per_m2": 2.83, "asymmetry": 0.02, "Vzz_axis": "towards a neighbouring C", "isotope": "2H", "quadrupole_coupling_size_MHz": 0.195, "highest_NQR_line_MHz": 0.147}, "H9": {"Vzz_1e21_V_per_m2": 2.74, "asymmetry": 0.02, "Vzz_axis": "towards a neighbouring C", "isotope": "2H", "quadrupole_coupling_size_MHz": 0.189, "highest_NQR_line_MHz": 0.143}, "H10": {"Vzz_1e21_V_per_m2": 2.72, "asymmetry": 0.03, "Vzz_axis": "towards a neighbouring C", "isotope": "2H", "quadrupole_coupling_size_MHz": 0.188, "highest_NQR_line_MHz": 0.142}, "H11": {"Vzz_1e21_V_per_m2": 2.81, "asymmetry": 0.02, "Vzz_axis": "towards a neighbouring C", "isotope": "2H", "quadrupole_coupling_size_MHz": 0.194, "highest_NQR_line_MHz": 0.147}}}, "structure": {"cell": {"a": 4.006, "b": 4.512, "c": 13.366, "alpha": 86.04, "beta": 81.06, "gamma": 76.48}, "sites": [["C", "2i", 0.0442, 0.389, 0.0441], ["C", "2i", 0.082, 0.5442, 0.138], ["C", "2i", 0.1738, 0.3219, 0.2257], ["C", "2i", 0.2066, 0.4769, 0.3203], ["C", "2i", 0.3094, 0.2512, 0.4062], ["H", "2i", 0.0409, 0.3653, 0.6544], ["H", "2i", -0.0224, 0.1855, 0.2445], ["H", "2i", 0.1561, 0.743, 0.9366], ["H", "2i", 0.1608, 0.2902, 0.8376], ["H", "2i", 0.1205, 0.1098, 0.4276], ["H", "2i", 0.2808, 0.6779, 0.1185], ["H", "2i", 0.2862, 0.2219, 0.02], ["H", "2i", 0.3276, 0.3661, 0.4737], ["H", "2i", 0.3971, 0.6186, 0.3009], ["H", "2i", 0.4187, 0.1586, 0.2016], ["H", "2i", 0.4388, 0.9024, 0.6163]], "relaxed_in": "r²SCAN+rVV10", "starting_structure": "a measured one from the Crystallography Open Database"}, "ground_state": {"method": "r²SCAN+rVV10", "program": "dft", "energy_above_hull_meV_per_atom": 29, "magnetic_order": "none"}, "notes_on_the_results": {"notes": ["The remaining notes are on the crystal's structure and ground state.", "Its volume ends 9% smaller than in the measured structure from which it began. The calculation leaves out thermal and zero-point expansion."]}, "run_times": {"this_property": ["r²SCAN+rVV10 single point with electric field gradients (32 atoms, 192 k-points): 8 s on 16 vCPUs (AMD EPYC)."]}}